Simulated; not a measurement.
{"formula": "SrCaGa4O8", "space_group": "Imm2", "property": "relaxed structure and formation energy", "method": {"name": "r²SCAN", "program": "dft", "known_error": "On oxides and halides in our tests, it missed measured formation enthalpies by 0.07 eV per atom and volumes by 1% on average. Its competing phases and elements may have used one too. Put on one zero, their energies agreed within 0.13 meV per atom in nine of ten, but about one magnetic run in fifty ended in another state."}, "notes": ["A learned potential took the relaxation's first steps, and DFT finished it. No distortion of lower symmetry was looked for, except any that an order of spins or orbitals brings, so the crystal may be unstable against one.", "The hull is built from a list of measured and predicted phases of these elements, in the same method. Most of those were relaxed by a learned potential and then loosely by DFT, which in a few left the potential's cell as it was.", "A label such as O1 counts that element's sites, in the structure's order.", "The formation energy is relative to fcc Sr (ferromagnetic in r²SCAN, unlike the real metal; the moments lower that metal by about 8 meV per Sr atom), fcc Ca, α-Ga and O₂ molecules.", "Our list of phases has no other structure of this formula, so none was compared.", "The gap in r²SCAN is typically 20 to 30% too narrow, by our tests."], "structure": {"cell": {"a": 8.07, "b": 9.107, "c": 5.145}, "sites": [["Sr", "2a", 0, 0, 0], ["Ca", "2b", 0, 0.5, 0.4374], ["Ga", "8e", 0.2124, 0.333, 0.9683], ["O", "4c", 0.1871, 0, 0.5943], ["O", "4d", 0, 0.3252, 0.0955], ["O", "8e", 0.2104, 0.3398, 0.6103]], "relaxed_in": "r²SCAN", "before_relaxation": {"source": "a calculated one, made by putting other elements into a structure from the Materials Project or the Crystallography Open Database and relaxing it with the learned potential PET-OMat", "space_group": "Imm2", "cell": {"a": 8.211, "b": 9.226, "c": 5.214}, "sites": [["Sr", "2a", 0, 0, 0], ["Ca", "2b", 0, 0.5, 0.4458], ["Ga", "8e", 0.2115, 0.3331, 0.978], ["O", "4c", 0.1886, 0, 0.6061], ["O", "4d", 0, 0.3255, 0.1063], ["O", "8e", 0.2111, 0.34, 0.6196]]}}, "values": {"formation_energy_eV_per_atom": -2.447, "energy_above_hull_meV_per_atom": 12, "cohesive_energy_eV_per_atom": 5.16, "band_gap_eV": 3.67, "gap_is_direct": true, "least_direct_gap_eV": 3.67, "density_g_per_cm3": 4.7, "volume_Å3_per_atom": 13.5, "magnetic_order": "none", "dimensions_of_bonding": 3, "is_polar": true, "nearest_neighbours_Å": {"Ga–O": 1.84, "Ca–O": 2.37, "Sr–O": 2.58}, "neighbours": {"Sr": "10 O (8 at 2.58 to 3.00 and 2 at 3.41 Å) [4 more O at 4.06 Å]", "Ca": "8 O (2 at 2.37, 4 at 2.41 and 2 at 3.08 Å)", "Ga": "4 O at 1.84 Å [GaO₄ tetrahedron, angles 98 to 115°]", "O1": "2 Ga at 1.84 Å (111° apart), 2 Sr at 2.58 and 3.41 Å and 1 Ca at 3.08 Å", "O2": "2 Ga at 1.84 Å (138° apart), 1 Ca at 2.37 Å and 1 Sr at 3.00 Å", "O3": "2 Ga at 1.84 Å (111° apart), 1 Ca at 2.41 Å and 1 Sr at 2.81 Å"}, "shortest_distances_of_other_pairs_Å": {"Ga–Ga": 3.04, "Ca–Ga": 3.33, "Sr–Ga": 3.49}, "lowest_mixture_of_other_formulas": [{"formula": "CaGa2O4", "space_group": "Pna2_1", "share_of_atoms": 0.5, "formation_energy_eV_per_atom": -2.459, "structure_is_from": "the Materials Project"}, {"formula": "SrGa2O4", "space_group": "P2_1/c", "share_of_atoms": 0.5, "formation_energy_eV_per_atom": -2.46, "structure_is_from": "the Materials Project"}], "energy_above_that_mixture_meV_per_atom": 12}, "notes_on_the_results": {"notes": ["Through its 10 O, Sr shares faces with 2 Ca, edges with 2 Sr and 8 Ga, and corners with 4 Ca and 4 Ga. Through its 8 O, Ca shares faces with 2 Sr, edges with 4 Ga, and corners with 4 Sr and 8 Ga. Through its 4 O, Ga shares edges with 2 Sr and 1 Ca, and corners with 1 Sr, 2 Ca and 4 Ga (Ga–O–Ga 111 to 138°).", "No moments survive from a start with parallel spins.", "The band gap is direct, at Γ."]}, "run_times": {"relaxation_and_ground_state": ["The learned potential PET-MAD, first guess at the structure, which DFT may not use (14 atoms): 10 s on 4 vCPUs (Intel Xeon).", "r²SCAN single point, 2 runs (14 atoms): 17 s (45 k-points, spin-polarised) and 18 s (256 k-points) on 4 vCPUs (Intel Xeon 6975P-C).", "r²SCAN relaxation (14 atoms, 45 k-points, 5 steps): 6 s on 4 vCPUs (AMD EPYC 9R05).", "r²SCAN single point with band energies, 2 runs (14 atoms, 45 k-points): 6 s (bands at 4 k-points) and 17 s (bands at 72 k-points) on 4 vCPUs (AMD EPYC 9R45).", "Together these used 4.9 vCPU-minutes."]}}